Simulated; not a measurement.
{"formula": "YPd2Pt3", "space_group": "P6/mmm", "property": "relaxed structure and formation energy", "method": {"name": "r²SCAN", "program": "our DFT code", "known_error": "On alloys and other crystals with few anions or none in our tests, it missed measured formation enthalpies by 0.05 eV per atom and volumes by 1.5% on average. Its competing phases and elements may have used any of our builds. Put on one zero, their energies agreed within 0.13 meV per atom in nine of ten, but about one magnetic run in fifty ended in another state."}, "notes": ["A learned potential took the relaxation's first steps, and DFT finished it. No distortion of lower symmetry was looked for, except any that an order of spins or orbitals brings, so the crystal may be unstable against one.", "The values with spin–orbit coupling rest on a further run, with no atom moved. All the others leave it out. In our tests on six compounds, our DFT code and VASP differed by 0.01 eV per atom on average in the coupling's effect on the formation energy.", "The hull is built from a list of measured and predicted phases of these elements, in the same method. Most of those were relaxed by a learned potential and then loosely by DFT, which in a few left the potential's cell as it was.", "In our tests the cohesive energies of 22 transition metals missed by 0.4 eV per atom on average, and a compound carries its elements' errors in proportion.", "The states at the Fermi level are averaged over about 0.1 eV.", "The formation energy is relative to hcp Y (ferromagnetic in r²SCAN, unlike the real metal; the moments lower that metal by about 40 meV per Y atom), fcc Pd (ferromagnetic in r²SCAN, unlike the real metal; the moments lower that metal by about 10 meV per Pd atom) and fcc Pt.", "Our list of phases has no other structure of this formula, so none was compared."], "values": {"formation_energy_eV_per_atom": -0.68, "energy_above_hull_meV_per_atom": 37, "cohesive_energy_eV_per_atom": 5.57, "band_gap_eV": 0.0, "states_at_fermi_level_per_eV_per_atom": 0.76, "unenhanced_sommerfeld_coefficient_mJ_per_K2_per_mol_of_atoms": 1.79, "density_g_per_cm3": 13.73, "volume_Å3_per_atom": 17.89, "magnetic_order": "none", "formation_energy_with_spin_orbit_eV_per_atom": -0.669, "band_gap_with_spin_orbit_eV": 0.0, "states_at_fermi_level_with_spin_orbit_per_eV_per_atom": 0.76, "dimensions_of_bonding": 3, "is_polar": false, "nearest_neighbours_Å": {"Pt–Pt": 2.64, "Pd–Pt": 2.7, "Y–Pd": 3.05}, "neighbours": {"Y": "6 Pd at 3.05 Å and 12 Pt at 3.45 Å", "Pd": "6 Pt at 2.70 Å, 3 Y at 3.05 Å and 3 Pd at 3.05 Å", "Pt": "4 Pt at 2.64 Å, 4 Pd at 2.70 Å and 4 Y at 3.45 Å [distorted icosahedron]"}, "lowest_mixture_of_other_formulas": [{"formula": "YPdPt4", "space_group": "F-43m", "share_of_atoms": 0.714, "formation_energy_eV_per_atom": -0.756, "structure_is_from": "OQMD"}, {"formula": "YPd7", "space_group": "Fm-3m", "share_of_atoms": 0.191, "formation_energy_eV_per_atom": -0.448, "structure_is_by_analogy": true}, {"formula": "YPd2Pt", "space_group": "P4/mmm", "share_of_atoms": 0.095, "formation_energy_eV_per_atom": -0.953, "structure_is_by_analogy": true}], "energy_above_that_mixture_meV_per_atom": 37}, "structure": {"cell": {"a": 5.279, "c": 4.447}, "sites": [["Y", "1a", 0, 0, 0], ["Pd", "2c", "1/3", "2/3", 0], ["Pt", "3g", 0.5, 0, 0.5]], "relaxed_in": "r²SCAN", "before_relaxation": {"source": "a calculated one from the Alexandria database", "space_group": "P6/mmm", "cell": {"a": 5.324, "c": 4.484}, "sites": [["Y", "1a", 0, 0, 0], ["Pd", "2c", "1/3", "2/3", 0], ["Pt", "3g", 0.5, 0, 0.5]]}}, "notes_on_the_results": {"notes": ["No lower state came from starting with parallel or opposed spins."]}, "run_times": {"relaxation_and_ground_state": ["The learned potential PET-MAD, first guess at the structure, which DFT may not use (6 atoms): 14 s on 4 vCPUs (AMD EPYC).", "Our DFT code, r²SCAN single point, 17 runs: from 6 s (6 atoms, 392 k-points, light settings) to 54 s (12 atoms, 192 k-points, spin-polarised, light settings) on 4 vCPUs (AMD EPYC), summing to 4.6 min.", "Our DFT code, r²SCAN single point (12 atoms, 196 k-points, spin-polarised, light settings): 11 s on 16 vCPUs (AMD EPYC).", "Our DFT code, r²SCAN relaxation (6 atoms, 441 k-points, 5 steps): 11 s on 4 vCPUs (AMD EPYC).", "Our DFT code, r²SCAN relaxation (6 atoms, 1,100 k-points, 5 steps): 9 s on 16 vCPUs (AMD EPYC).", "Our DFT code, r²SCAN single point with band energies (6 atoms, 576 k-points, bands at 192 k-points): 12 s on 4 vCPUs (AMD EPYC).", "Our DFT code, r²SCAN single point with density of states (6 atoms, 252 k-points, 2,016-point k-mesh for the density of states): 12 s on 4 vCPUs (AMD EPYC).", "Our DFT code, r²SCAN+SOC single point with density of states (6 atoms, 252 k-points, 2,016-point k-mesh for the density of states): 16 s on 16 vCPUs (AMD EPYC).", "Together these used 31 vCPU-minutes."]}}